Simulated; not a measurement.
{"formula": "Pt2VSe6", "space_group": "P2_1/m", "property": "relaxed structure and formation energy", "method": {"name": "r²SCAN+rVV10", "program": "dft", "known_error": "On layered crystals in our tests, it missed measured formation enthalpies by 0.08 eV per atom and volumes by 1.9% on average. Its competing phases and elements may have used any of our builds. Put on one zero, their energies agreed within 0.13 meV per atom in nine of ten, but about one magnetic run in fifty ended in another state."}, "notes": ["A learned potential took the relaxation's first steps, and DFT finished it. No distortion of lower symmetry was looked for, except any that an order of spins or orbitals brings, so the crystal may be unstable against one.", "The values with spin–orbit coupling rest on a further run, with no atom moved and the spins started along c. All the others leave it out.", "The hull is built from a list of measured and predicted phases of these elements, in the same method. Most of those were relaxed by a learned potential and then loosely by DFT, which in a few left the potential's cell as it was.", "In our tests the cohesive energies of 22 transition metals missed by 0.4 eV per atom on average, and a compound carries its elements' errors in proportion.", "The states at the Fermi level are averaged over about 0.1 eV.", "A label such as Pt1 counts that element's sites, in the structure's order.", "The formation energy is relative to fcc Pt, bcc V and trigonal Se.", "Our list of phases has no other structure of this formula, so none was compared.", "Without a U, r²SCAN+rVV10 can turn an insulating sulfide or selenide with moments into a metal, as r²SCAN did GaV₄S₈ in our tests, though most such metals had no gap in HSE06 either.", "r²SCAN+rVV10 can give a metal moments that are too large, or that the real one lacks, and can choose the wrong order."], "caution": "Some of these results are doubtful; see the notes after them.", "values": {"formation_energy_eV_per_atom": -0.52, "energy_above_hull_meV_per_atom": 60, "cohesive_energy_eV_per_atom": 4.23, "band_gap_eV": 0.0, "states_at_fermi_level_per_eV_per_atom": 0.16, "unenhanced_sommerfeld_coefficient_mJ_per_K2_per_mol_of_atoms": 0.38, "density_g_per_cm3": 7.64, "volume_Å3_per_atom": 22.1, "magnetic_order": "ferromagnetic", "kind_of_order_is_decided_in_this_method": false, "net_moment_μB_per_formula_unit": 1.05, "formation_energy_with_spin_orbit_eV_per_atom": -0.517, "band_gap_with_spin_orbit_eV": 0.0, "states_at_fermi_level_with_spin_orbit_per_eV_per_atom": 0.23, "dimensions_of_bonding": 2, "is_polar": false, "nearest_neighbours_Å": {"V–Se": 2.47, "Pt–Se": 2.49}, "neighbours": {"Pt1 and Pt2": "6 Se at 2.49 to 2.56 Å [PtSe₆ octahedron, angles 85 to 96°]", "V": "6 Se at 2.47 to 2.58 Å [VSe₆ octahedron, angles 82 to 98°]", "Se1 and Se2": "3 Pt at 2.50 to 2.51 Å", "Se3 and Se6": "1 Pt at 2.50 to 2.56 Å and 2 V at 2.50 to 2.58 Å", "Se4 and Se5": "1 V at 2.47 to 2.57 Å and 2 Pt at 2.49 to 2.52 Å"}, "shortest_distances_of_other_pairs_Å": {"Pt–V": 3.33, "Pt–Pt": 3.61, "V–V": 3.61}, "lowest_mixture_of_other_formulas": [{"formula": "PtSe2", "space_group": "P-3m1", "share_of_atoms": 0.667, "formation_energy_eV_per_atom": -0.443, "structure_is_from": "the Materials Project"}, {"formula": "V5Se8", "space_group": "C2/m", "share_of_atoms": 0.249, "formation_energy_eV_per_atom": -0.987, "structure_is_from": "the Materials Project"}, {"formula": "V2Se9", "space_group": "C2/c", "share_of_atoms": 0.084, "formation_energy_eV_per_atom": -0.471, "structure_is_from": "the Materials Project"}], "energy_above_that_mixture_meV_per_atom": 60}, "structure": {"cell": {"a": 7.254, "b": 3.606, "c": 15.605, "beta": 103.02}, "sites": [["Pt", "2e", 0.0797, 0.25, 0.4131], ["Pt", "2e", 0.4087, 0.25, 0.0855], ["V", "2e", 0.7924, 0.25, 0.7437], ["Se", "2e", 0.1542, 0.25, 0.5776], ["Se", "2e", 0.3562, 0.25, 0.9209], ["Se", "2e", 0.4573, 0.25, 0.2492], ["Se", "2e", 0.6762, 0.25, 0.5825], ["Se", "2e", 0.8264, 0.25, 0.911], ["Se", "2e", 0.9644, 0.25, 0.2457]], "relaxed_in": "r²SCAN+rVV10", "before_relaxation": {"source": "a calculated one from the Alexandria database", "space_group": "C2/m", "cell": {"a": 16.064, "b": 3.668, "c": 7.538, "beta": 105.3}, "sites": [["Pt", "4i", 0.3355, 0, 0.6694], ["V", "2a", 0, 0, 0], ["Se", "4i", 0.1634, 0, 0.0986], ["Se", "4i", 0.1728, 0, 0.5636], ["Se", "4i", 0.4993, 0, 0.2348]]}}, "notes_on_the_results": {"notes": ["The crystal's relaxation began in space group C2/m with 9 atoms in the primitive cell, and didn't keep that symmetry.", "Through its 6 Se, each Pt shares edges with 4 Pt and 2 V. Through its 6 Se, V shares edges with 4 Pt and 2 V.", "The strongest bonds, judged by their lengths, form layers, and the shortest contact between those is Se–Se at 3.56 Å.", "The magnetic order is undecided, since the lowest states are too close to rank with confidence.", "It has no gap, as the valence and conduction bands overlap, by at least 0.21 eV.", "With spin–orbit coupling it has no gap, as the valence and conduction bands, of both spins together, overlap by at least 0.20 eV. Without it there is none, as they overlap by at least 0.20 eV. The two overlaps come from different k-points, so a change in them needn't all be the coupling's."]}, "run_times": {"relaxation_and_ground_state": ["The learned potential PET-OMat, first guess at the structure, which DFT may not use (9 atoms): 11 s on 4 vCPUs (Intel Xeon).", "r²SCAN+rVV10 single point (9 atoms, 60 k-points, spin-polarised): 10 s on 4 vCPUs (AMD EPYC).", "r²SCAN+rVV10 single point, 17 runs: from 7 s (9 atoms, 240 k-points, light settings) to 1.9 min (18 atoms, 252 k-points, spin-polarised) on 16 vCPUs, summing to 12 min.", "r²SCAN+rVV10 relaxation, 7 runs (spin-polarised): from 32 s (9 atoms, 200 k-points, 6 steps) to 5.3 min (36 atoms, 160 k-points, 12 steps) on 16 vCPUs, summing to 14 min.", "r²SCAN+rVV10 single point with band energies, 4 runs (18 atoms, 252 k-points, spin-polarised): from 58 s (bands at 15 k-points) to 1.7 min (bands at 176 k-points) on 16 vCPUs, summing to 5.7 min.", "r²SCAN+rVV10 single point with density of states (18 atoms, 56 k-points, 448-point k-mesh for the density of states, spin-polarised): 52 s on 16 vCPUs (AMD EPYC).", "r²SCAN+rVV10+SOC single point with density of states (18 atoms, 56 k-points, 448-point k-mesh for the density of states): 2.8 min on 16 vCPUs (AMD EPYC).", "r²SCAN+rVV10+SOC single point with band energies (18 atoms, 56 k-points, bands at 19 k-points): 2.1 min on 16 vCPUs (AMD EPYC).", "Together these used 10 vCPU-hours."]}}